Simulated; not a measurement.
{"formula": "MgMnP2O7", "space_group": "C2", "property": "magnetocrystalline anisotropy and orbital moments", "method": {"name": "r²SCAN with spin–orbit coupling, in the projected form, by second variation", "program": "dft", "known_error": "On insulators with first-row d³ or high-spin d⁵ ions in our tests, it missed the measured anisotropy by up to 0.35 meV per magnetic atom. On eight of those in the DFT code, second variation missed by up to 0.13 meV, which was half of that crystal's measured value, and gave the wrong sign for one with a tiny anisotropy. r²SCAN has no unique form for spins that can tilt. On 60 random magnets with small cells, in the DFT code but with older PAW data and coarser k-meshes, the spin–orbit part in its multicollinear form, which we trust less, differed from the projected form's by a median of 21%, and had the other sign for 6. In the projected form, second variation came within 10% of self-consistent runs for 56 of the 58 of those that had both."}, "notes": ["In the calculated order, spins are opposed in all of the Mn–Mn pairs at 4.52 Å and in none at 5.33 Å. The real crystal's pattern can be another.", "Spin–orbit coupling is added to the collinear state by second variation. In r²SCAN the spin moments within atomic spheres are Mn ±4.22 μB. This calculation leaves out the U, so its moments and gap differ from the ground state's. Without spin–orbit coupling, and on a rough k-mesh, the gap is about 3.9 eV.", "The anisotropy is for 0 K, and includes the dipolar energy.", "The remaining notes are on the crystal's structure and ground state.", "In our tests on oxides of divalent Mn or Ni, the gap in r²SCAN with a U was mostly too narrow, by up to 1.8 eV.", "r²SCAN+U can choose the wrong magnetic order, or give one to a crystal that really has none."], "caution": "Some of these results are doubtful; see the notes after them.", "structure": {"cell": {"a": 6.549, "b": 8.401, "c": 4.522, "beta": 102.93}, "sites": [["Mg", "2a", 0, 0, 0], ["Mn", "2a", 0, 0.3806, 0], ["P", "4c", 0.2156, 0.6793, 0.4088], ["O", "2b", 0, 0.6387, 0.5], ["O", "4c", 0.1258, 0.1858, 0.2889], ["O", "4c", 0.201, 0.8343, 0.2351], ["O", "4c", 0.2448, 0.5359, 0.2141]], "relaxed_in": "r²SCAN+U (U = 1.7 eV on Mn)", "starting_structure": "a calculated one from the Materials Project"}, "values": {"anisotropy_constant_MJ_per_m3": 0.018, "anisotropy_energy_meV_per_magnetic_atom": 0.014, "easy_axis": "b", "hard_axis": "[−0.05 0 1]", "direction_is_clear_of_the_known_error": false}, "ground_state": {"method": "r²SCAN+U", "program": "dft", "energy_above_hull_meV_per_atom": 0, "magnetic_order": "antiferromagnetic"}, "notes_on_the_results": {"notes": ["The easiest direction comes out as b. Spins along [1 0 0.42] cost 0.0138 meV per magnetic atom more, and along [−0.05 0 1], the hardest, 0.0984. The barrier between the first two is K = 0.0183 MJ/m³. K is less than semilocal functionals usually miss by in an insulator, so which direction is easier isn't settled.", "In meV per magnetic atom, the energy along [1 0 0.42] less that along b is made of +0.0061 from spin–orbit coupling in second variation and +0.0078 from the dipolar fields between the atoms (without a sample's shape). Half the change in each element's spin–orbit energy is Mg +0.0000, Mn +0.0057, P +0.0006, O −0.0002. That splits what two elements cause together equally between them, and would add up to the first part if second order were exact.", "Orbital moments projected on orthogonalised (Löwdin) atomic orbitals are all under 0.002 μB.", "The dipolar part is summed over the spin density of the run without spin–orbit coupling. It leaves out each atom's field on itself, taking an atom to be all the points that lie nearest to it. With touching spheres as the atoms, it would be +0.0080 meV per magnetic atom, in place of +0.0078.", "In its projected form, r²SCAN sees the spin density only along the direction that is being tested, so a tilt of the spins away from that direction has no exchange field.", "The finest k-mesh has 360 points, with a smearing of 0.05 eV. The directions are compared by their free energies at that smearing. The PAW data and the cutoff, of 594 eV, are the defaults of the DFT code."]}, "run_times": {"this_property": ["r²SCAN single point (22 atoms, 45 k-points, spin-polarised): 37 s on 4 vCPUs (Intel Xeon).", "NumPy and SciPy, dipolar sum over the spin density: 18 s on 4 vCPUs (Intel Xeon).", "r²SCAN single point with force-theorem magnetic anisotropy, continued from the converged state (22 atoms, 45 k-points, 360-point k-mesh for the non-self-consistent bands, spin-polarised): 7.9 min on 4 vCPUs (Intel Xeon).", "Together these used 35 vCPU-minutes."]}}